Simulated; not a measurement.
{"formula": "SrCaMgSbAs", "space_group": "Cmc2_1", "property": "point defect", "of": {"defect": "Li on Ca's site"}, "method": {"name": "r²SCAN+rVV10 supercell at one k-point, searched from several starting structures in PBEsol, corrected for its size, and set against HSE06's band edges", "program": "VASP 6.6.1, with our DFT code for the band edges and the permittivity, and pydefect 0.10.1 for the correction", "known_error": "Twenty-four acceptors' levels were 0.26 eV from measured ones on average, and mostly too deep; formation energies were 0.5 eV off for Schottky and Frenkel pairs, nearly all in halides, and a like calculation of neutral oxygen vacancies was 0.8 eV off."}, "notes": ["Charges from +1 to −1 were calculated, in a supercell of 50 atoms whose images lie 11.7 Å apart. There, at one mean-value k-point, away from Γ, VASP relaxed eight defect structures with PBEsol, and then, with r²SCAN+rVV10, the best at each charge that the defect held. A relaxation stops, often at its first step in the second functional, once it is predicted to gain under 4 meV more in the first or 8 meV in the second, and that gain is counted. One that runs out of steps may have up to 50 meV left. The size correction (after Kumagai and Oba) uses a static permittivity of 13.5 to 15.1 by axis.", "Only the nearest neighbours are listed, so longer bonds may be left out.", "The remaining notes are on the crystal's structure and ground state.", "The gap in r²SCAN+rVV10 is typically 20 to 30% too narrow, by our tests.", "With spin–orbit coupling a gap in r²SCAN+rVV10 is usually too narrow, so it needn't be nearer the real one than the gap without."], "structure": {"cell": {"a": 4.494, "b": 17.094, "c": 7.605}, "sites": [["Sr", "4a", 0, 0.2106, 0], ["Ca", "4a", 0, 0.0344, 0.3557], ["Mg", "4a", 0, 0.4036, 0.1879], ["Sb", "4a", 0, 0.4348, 0.5639], ["As", "4a", 0, 0.1676, 0.5975]], "relaxed_in": "r²SCAN+rVV10", "starting_structure": "a calculated one from the Open Quantum Materials Database"}, "values": {"host_band_gap_eV": 1.56, "stable_charges": [0, -1], "transition_levels": [{"charges": "0/-1", "above_valence_band_eV": 0.05, "below_conduction_band_eV": 1.51, "kind": "shallow acceptor"}], "formation_energy_with_fermi_level_at_valence_band_top_eV": {"0": 1.86, "-1": 1.91}, "formation_energy_with_fermi_level_in_mid_gap_eV": 1.13, "growth_for_these_energies": {"favours_the_defect": "most", "chemical_potentials_from_elements_at_0_K_eV": {"Li": -0.94, "Ca": -1.37}, "in_equilibrium_with": ["solid SrMg₂As₂ from the Materials Project", "solid LiCaSb from the Materials Project", "solid Sr₂Ca₃Sb₄ (structure by analogy)", "solid Sr₂MgSb₂ from OQMD", "solid SrCaMgAs₂ (structure by analogy)"]}}, "ground_state": {"method": "r²SCAN+rVV10", "program": "our DFT code", "energy_above_hull_meV_per_atom": 0, "magnetic_order": "none"}, "notes_on_the_results": {"notes": ["Aligned by the mean electrostatic potential, HSE06's valence-band top lies 0.20 eV below r²SCAN+rVV10's, and its conduction-band bottom 0.08 eV above r²SCAN+rVV10's, whose gap is 1.29 eV with the supercell's settings. These values leave out spin–orbit coupling, which narrows the ground state's gap by 0.14 eV. Unless it is said below, a deep level stays put while those edges move, so its depth changes by that edge's shift.", "The level (0/−1) is shallow: no deeper state of its hole was found by a search that began in PBEsol, and a hydrogen-like model with a calculated band mass of 0.78 free-electron masses binds it by roughly 0.052 eV.", "At a charge of −1, it has 1 As at 2.75 Å, 4 Sb at 3.22 to 3.30 Å and 4 Mg at 3.33 to 3.47 Å, where Ca had 1 As at 2.93 Å, 4 Sb at 3.20 to 3.23 Å and 4 Mg at 3.42 to 3.54 Å."]}, "run_times": {"this_property": ["Our DFT code, r²SCAN single point, 2 runs (10 atoms): 16 s (45 k-points) and 40 s (160 k-points) on 4 vCPUs (Intel Xeon).", "Our DFT code, r²SCAN single point with band energies, 2 runs (10 atoms, 45 k-points): 20 s (bands at 8 k-points) and 54 s (bands at 62 k-points) on 4 vCPUs (Intel Xeon).", "Our DFT code, HSE06 single point with band energies (10 atoms, 48 k-points, bands at 1 k-point): 2.4 min on 16 vCPUs (Intel Xeon).", "Our DFT code, r²SCAN single point with band energies (10 atoms, 80 k-points, bands at 4 k-points): 21 s on 4 vCPUs (Intel Xeon).", "Our DFT code, r²SCAN DFPT Γ-point phonons, permittivity and Born charges with their ground state (10 atoms, 80 k-points, further k-points of its own for the field's response): 56 s on 16 vCPUs (AMD EPYC).", "pydefect, finite-size charge corrections, 7 runs: 2 s each on 4 vCPUs (Intel Xeon), summing to 14 s.", "Its runs, timed or not, include those on the perfect crystal, and any on an element, but not those behind its hull of competing phases."]}}